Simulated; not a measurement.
{"formula": "C12H25Cl3CuN4", "space_group": "R3", "property": "relaxed structure and formation energy", "method": {"name": "r²SCAN+rVV10", "program": "dft", "known_error": "On molecular and organic crystals with hydrogen in our tests, none with a Hubbard U, it put 14 formation energies 0.1 eV per atom below their measured enthalpies, and made volumes 5% too small, on average. Its competing phases and elements may have used any of our builds. Put on one zero, their energies agreed within 0.13 meV per atom in nine of ten, but about one magnetic run in fifty ended in another state."}, "notes": ["The hull is built from a list of measured and predicted phases of these elements, in the same method. Most of those were relaxed by a learned potential and then loosely by DFT, which in a few left the potential's cell as it was.", "In our tests the cohesive energies of 22 transition metals missed by 0.4 eV per atom on average, and a compound carries its elements' errors in proportion.", "The formation energy leaves out zero-point energy, which matters with so much hydrogen, and in our tests those of compounds rich in N–H bonds lay 0.06 to 0.19 eV per atom below their measured enthalpies.", "The cohesive energy is relative to free atoms, and not to free molecules.", "An organic compound can lie far above the hull and still keep, since its bonds change only over high barriers.", "The groups are judged by their atoms' distances, and leave out bonds to metals.", "A label such as N1 counts that element's sites, in the structure's order.", "The formation energy is relative to N₂ molecules, H₂ molecules, fcc Cu, graphite and Cl₂ molecules.", "Our list of phases has no other structure of this formula, so none was compared.", "r²SCAN binds monovalent Cu in halides too weakly against divalent Cu and the metal, by 0.3 to 0.5 eV for each Cu atom in our tests against measurement. So it makes the real CuCl, CuBr and CuI unstable, and halides with less Cu too stable.", "Without a U, the gap in r²SCAN+rVV10 of a compound with moments on an open d shell can be several times too narrow.", "r²SCAN+rVV10 can choose the wrong magnetic order, or give one to a crystal that really has none."], "caution": "Some of these results are doubtful; see the notes after them.", "values": {"formation_energy_eV_per_atom": -0.207, "energy_above_hull_meV_per_atom": 179, "cohesive_energy_eV_per_atom": 4.17, "band_gap_eV": 1.34, "gap_is_direct": false, "least_direct_gap_eV": 1.5, "density_g_per_cm3": 1.72, "volume_Å3_per_atom": 8.47, "magnetic_order": "ferromagnetic", "kind_of_order_is_decided_in_this_method": false, "net_moment_μB_per_formula_unit": 1.0, "covalent_groups_of_non_metals_per_formula_unit": {"C6H13N2": 1, "C6H12N2": 1}, "dimensions_of_bonding": 0, "is_polar": true, "nearest_neighbours_Å": {"H–C": 1.09, "N–H": 1.12, "N–C": 1.48, "N–Cu": 2.1, "Cu–Cl": 2.37}, "neighbours": {"N1 and N4": "3 C at 1.49 Å and 1 Cu at 2.10 to 2.13 Å", "N2": "1 H at 1.12 Å and 3 C at 1.49 Å", "N3": "3 C at 1.48 Å", "H1": "1 N at 1.12 Å, facing 1 N at 1.54 Å (N–H···N 180°)", "H2, H3, H4, H5, H6, H7, H8 and H9": "1 C at 1.09 Å", "Cu": "2 N at 2.10 and 2.13 Å (180° apart) and 3 Cl at 2.37 Å [CuN₂Cl₃ trigonal bipyramid]", "C1, C2, C3 and C4": "2 H at 1.09 Å (110 to 111° apart), 1 N at 1.48 to 1.49 Å and 1 C at 1.54 Å (N–C–C 108 to 110°)", "Cl": "1 Cu at 2.37 Å"}, "lowest_mixture_of_other_formulas": [{"formula": "NH4Cl", "space_group": "P-43m", "share_of_atoms": 0.4, "formation_energy_eV_per_atom": -0.706, "structure_is_from": "the Materials Project"}, {"formula": "CH4", "space_group": "I-43m", "share_of_atoms": 0.278, "formation_energy_eV_per_atom": -0.258, "structure_is_from": "the Materials Project"}, {"formula": "C", "share_of_atoms": 0.211}, {"formula": "NH3", "space_group": "P2_13", "share_of_atoms": 0.089, "formation_energy_eV_per_atom": -0.365, "structure_is_from": "the Materials Project"}, {"formula": "Cu", "share_of_atoms": 0.022}], "energy_above_that_mixture_meV_per_atom": 179}, "measured": ["Measured at 293 K: a = 10.681 Å and c = 12.056 Å (Karan et al., Zeitschrift für Kristallographie - New Crystal Structures 214, 203, 1999; COD 8101467). The relaxed volume is 4.0% smaller. In the measured cell, the relaxed fractional coordinates put every atom but H within 0.05 Å of its measured place, and every H within 0.21 Å. A measured place of H is often rough, above all where it was found with X-rays, which hardly see H and put it too near the atom that it is bonded to.", "Measured: volume 8.82 Å³/atom (293 K, diffraction)."], "structure": {"cell": {"a": 10.493, "c": 11.993}, "sites": [["N", "3a", 0, 0, 0], ["N", "3a", 0, 0, 0.2121], ["N", "3a", 0, 0, 0.4334], ["N", "3a", 0, 0, 0.6477], ["H", "3a", 0, 0, 0.3051], ["H", "9b", 0.039, 0.8219, 0.4348], ["H", "9b", 0.1013, 0.8748, 0.6217], ["H", "9b", 0.088, 0.8593, 0], ["H", "9b", 0.075, 0.2231, 0.1901], ["H", "9b", 0.1551, 0.7055, 0.8801], ["H", "9b", 0.1957, 0.7582, 0.3138], ["H", "9b", 0.2109, 0.7711, 0.6934], ["H", "9b", 0.1858, 0.4442, 0.1229], ["Cu", "3a", 0, 0, 0.8227], ["C", "9b", 0.0025, 0.8689, 0.0442], ["C", "9b", 0.0329, 0.886, 0.1702], ["C", "9b", 0.1347, 0.1301, 0.6033], ["C", "9b", 0.145, 0.1124, 0.4765], ["Cl", "9b", 0.003, 0.2271, 0.8246]], "relaxed_in": "r²SCAN+rVV10", "before_relaxation": {"source": "a measured one from the Crystallography Open Database", "space_group": "R3", "cell": {"a": 10.681, "c": 12.056}, "sites": [["N", "3a", 0, 0, 0], ["N", "3a", 0, 0, 0.2141], ["N", "3a", 0, 0, 0.4346], ["N", "3a", 0, 0, 0.6488], ["H", "3a", 0, 0, 0.293], ["H", "9b", 0.0345, 0.8315, 0.4442], ["H", "9b", 0.082, 0.8696, 0.6215], ["H", "9b", 0.0836, 0.8678, 0.0118], ["H", "9b", 0.0879, 0.2143, 0.1886], ["H", "9b", 0.1644, 0.7014, 0.8732], ["H", "9b", 0.2023, 0.7508, 0.3061], ["H", "9b", 0.2029, 0.7491, 0.6965], ["H", "9b", 0.2069, 0.4532, 0.1286], ["Cu", "3a", 0, 0, 0.8252], ["C", "9b", 0.006, 0.8728, 0.0462], ["C", "9b", 0.0294, 0.8862, 0.1721], ["C", "9b", 0.1325, 0.1264, 0.6051], ["C", "9b", 0.1421, 0.1128, 0.4784], ["Cl", "9b", 0, 0.2227, 0.8253]]}}, "notes_on_the_results": {"notes": ["DFT reaches this structure both by itself and after a learned potential has taken the relaxation's first steps. No distortion of lower symmetry was looked for, except any that an order of spins or orbitals brings, so the crystal may be unstable against one.", "Another state ties with parallel spins, which are shown by convention.", "The strongest bonds, judged by their lengths, form separate CuC₁₂N₄H₂₅Cl₃ groups, and the shortest contact between those is N–H at 1.54 Å. Between atoms other than H it is N–N at 2.65 Å.", "The magnetic order is undecided, since the lowest states are too close to rank with confidence. The spins lie 7.3 Å or more apart and hardly couple, so they would be paramagnetic at all but the lowest temperatures.", "The gap depends on the order: in r²SCAN+rVV10 and on the same k-points, another state, with opposed spins and no net moment, has a gap that is 0.06 eV wider.", "The band gap runs from the top of the valence bands at a point near k = (0, 0.13, 0.49) in the majority spin to the bottom of the conduction bands at a point near k = (0, 0, 1.11) in the other. The least direct gap within one spin lies at a point near k = (0, 0, 1.11). Here k is in the reciprocal axes of the conventional cell."]}, "run_times": {"relaxation_and_ground_state": ["The learned potential PET-MAD, first guess at the structure, which DFT may not use (45 atoms): 85 s on 4 vCPUs (AMD EPYC).", "r²SCAN+rVV10 single point, 8 runs: from 5 s (45 atoms, 3×3×3 k-mesh, light settings) to 12 s (90 atoms, 8 k-points, spin-polarised, light settings) on 16 vCPUs (AMD EPYC), summing to 75 s.", "r²SCAN+rVV10 relaxation, 5 runs (spin-polarised): from 15 s (45 atoms, 3×3×3 k-mesh, 8 steps) to 76 s (90 atoms, 64 k-points, 2 steps) on 16 vCPUs (AMD EPYC), summing to 2.5 min.", "r²SCAN+rVV10 single point with band energies, 2 runs (45 atoms, 128 k-points, spin-polarised): 25 s (bands at 26 k-points) and 39 s (bands at 38 k-points) on 16 vCPUs (AMD EPYC).", "Together these used 84 vCPU-minutes."]}}